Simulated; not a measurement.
{"formula": "NaGaO2", "space_group": "Pna2_1", "property": "band gap", "method": {"name": "HSE06, without phonons or spin–orbit coupling, but for the values that name the coupling", "program": "dft"}, "values": {"band_gap_eV": 4.66, "gap_type": "direct", "valence_top_at": "Γ", "conduction_bottom_at": "Γ", "least_direct_gap_eV": 4.66, "band_gap_with_spin_orbit_eV": 4.66}, "structure": {"cell": {"a": 5.516, "b": 7.189, "c": 5.284}, "sites": [["Na", "4a", 0.0673, 0.1225, 0], ["Ga", "4a", 0.0639, 0.6262, 0.0159], ["O", "4a", 0.0398, 0.5888, 0.3617], ["O", "4a", 0.1124, 0.1632, 0.4353]], "relaxed_in": "r²SCAN", "starting_structure": "a measured one from the Crystallography Open Database"}, "ground_state": {"method": "r²SCAN", "program": "dft", "energy_above_hull_meV_per_atom": 0, "band_gap_eV": 3.56, "magnetic_order": "none"}, "notes_on_the_results": {"notes": ["Spin–orbit coupling doesn't change the gap in r²SCAN on this structure, and so is taken not to change HSE06's."], "on_the_method": {"known_error": "In our tests on crystals other than halides to which it gave 4 to 6 eV, HSE06 missed 14 measured band gaps by 0.4 eV on average, nearly always too narrow, and 28 edges of absorption by as much, either way."}}, "run_times": {"this_property": ["HSE06 single point with band energies (16 atoms, 36 k-points, bands at 6 k-points): 17 s on 16 vCPUs (AMD EPYC).", "r²SCAN+SOC single point with band energies (16 atoms, 48 k-points, with a search for the band edges over many further k-points): 36 s on 16 vCPUs (AMD EPYC).", "Together these used 14 vCPU-minutes.", "Of these, the runs added for a study of the band edges with spin–orbit coupling (methods run: r²SCAN+SOC) used 9.6 vCPU-minutes.", "A calculation may also rest on runs that weren't added for it."]}}